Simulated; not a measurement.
{"property": "adsorption energy", "adsorbate": "AlMe2Cl", "adsorbate_name": "chlorodimethylaluminium", "adsorbate_formula": "C2H6AlCl", "surface": "bare WC(0001), ending in W", "series": ["Adsorption of the methylaluminium chlorides on bare WC(0001), ending in W, changing the number of Cl", "Adsorption of compounds of Al on bare WC(0001), ending in W, changing the ligands", "Adsorption of AlMe2Cl on the bare close-packed faces of TiN, TaN and WC, changing the compound"], "definition": "The energy of the slab with one adsorbate, less those of the relaxed clean slab and the free adsorbate, so that a negative one means binding. It has no zero-point, thermal or spin–orbit term.", "method": "Plane-wave PAW DFT, with a dipole correction and Gaussian smearing of 0.2 eV, extrapolated to none. r²SCAN+rVV10 relaxed the slabs at a cutoff of 570 eV with a shifted 2×2 mesh, and their energies are single points with a Γ-centred 3×3 mesh. rev-vdW-DF2 and vdW-DF2 each relaxed the lowest structure and its references again, with no search of its own (so a looser form may be lower in it) and with the slab scaled to its own lattice, at 510 eV (570 for vdW-DF2). The free adsorbate is in a box, at Γ with 0.01 eV of smearing, relaxed from a conformer that the learned potential OrbMol chose. The DFT code's cutoffs are the middle of a smooth edge, and its single points have its search for lower electronic states. The slab's runs have no spin.", "slab": "The slab was cut from the bulk crystal, with 7 atomic layers, and W outermost on both sides. The lowest 3 are held at the bulk's places. Its cell has 48 W and 36 C, and one adsorbate on one side, which is 1.14 per nm².", "search": "The learned potential PET-MAD with D3 and another learned potential proposed poses from 240 starts and 48 further moves. DFT took a few steps in 12 trials, and went on to relax 4. The search was for the whole molecule, and didn't look for its reactions, whose products may lie much lower. Starts were put in contact, so a barrier may lie between the gas and a structure here.", "known_errors": "Against 5 measured energies of small molecules on RuO₂, IrO₂ and TiN, r²SCAN+rVV10 failed our check. It missed them by 0.47 eV on average (41% of their mean), mostly binding too strongly. The other methods' errors in the energies were 31% in rev-vdW-DF2, 17% in vdW-DF2 and 36% in RPBE. None of those adsorbates had Al or Cl. Against the RPA on its own structures, on Cu, Ru, Mo and TiN, r²SCAN+rVV10 bound molecules more strongly by 0.42 eV on average (44%, in 38 cases), and atoms and radicals by 0.45 eV (12%, in 17). rev-vdW-DF2 did so by 21% and 13%. In 70 random cases, two searches that were at least as thorough as this one differed by over 0.05 eV in five (by up to 1.2 eV, or about 50%), and in a sixth only one of them found a minimum with the molecule whole. So a lower structure is missed in a few per cent or more. In 25 cases, 1.3 to 2 times the area moved the energy by 0.02 eV on average (1%), and 0.19 at most. On ten metallic faces two more held layers moved CO's and O's energies by 0.06 eV on average (2%), and by 0.13 at most.", "notes": ["The energies count from a single molecule, but its vapour can be largely dimers or larger clusters, from which it would bind less strongly."], "adsorption_energy_eV": {"r²SCAN+rVV10": -2.35, "rev-vdW-DF2": -2.14, "vdW-DF2": -1.2}, "agreement": "The 3 functionals agree on the sign. They span 1.15 eV, or 49% of r²SCAN+rVV10's value.", "the_same_from_half_of_[AlMe2Cl]2_eV": {"r²SCAN+rVV10": -1.63, "rev-vdW-DF2": -1.5, "vdW-DF2": -0.67}, "lower_product_from_another_start": {"about": "So in r²SCAN+rVV10 the whole adsorbate is at best metastable. The barrier to this wasn't calculated and may be high, and other products may lie lower.", "binding": "It is split into C2H6Al (bonded to the surface's W) and Cl (bonded to the surface's W). Within the adsorbate 1 Al–Cl bond opened.", "energy_from_the_same_zero_eV": {"r²SCAN+rVV10": -2.97, "rev-vdW-DF2": -2.65, "vdW-DF2": -1.57}}, "log10_of_the_desorption_rate_per_s": {"about": "Only an estimate, which takes the binding energy for the barrier. Its prefactor of 1e16 per second is assumed, and could be off by two or three powers of ten. Each 0.1 eV of error in the energy is about another, and r²SCAN+rVV10 mostly binds too strongly, so the true rate is probably higher, and may lie outside the range. A reaction may come first.", "150 °C": {"r²SCAN+rVV10": -12, "range_over_the_functionals": [-12, 2]}, "300 °C": {"r²SCAN+rVV10": -5, "range_over_the_functionals": [-5, 5]}}, "in_r²SCAN+rVV10": {"geometry": {"about": "A bond here is a distance within 0.4 Å of the sum of two covalent radii, or 0.3 Å with H.", "binding": "Its Al is bonded to 3 W of the surface; its Cl is bonded to 1 W of the surface; 2 of its C are each bonded to 1 W of the surface.", "bonds_to_the_surface": {"adsorbate Al (which had bonds to 2 C and 1 Cl) to surface W (which had 3 C among its neighbours)": {"ang": [2.71, 2.71, 2.85], "bond_index_ICOBI": [0.3, 0.3, 0.26]}, "adsorbate Cl (which had bonds to 1 Al) to surface W (which had 3 C among its neighbours)": {"ang": [2.66], "bond_index_ICOBI": [0.3]}, "adsorbate C (which had bonds to 1 Al and 3 H) to surface W (which had 3 C among its neighbours)": {"ang": [2.68, 2.68], "bond_index_ICOBI": [0.19, 0.19]}}, "height_of_its_lowest_Al_over_the_outermost_W_ang": 2.2, "its_most_changed_bonds_free_and_adsorbed_ang": {"Al–Cl": [[2.112, 2.212]], "Al–C": [[1.937, 1.981], [1.937, 1.981]], "C–H": [[1.094, 1.113], [1.094, 1.112], [1.091, 1.094], [1.091, 1.094]]}, "angles_free_and_adsorbed_deg": {"at its bonded Al": [[116.4, 116.5, 127.1], [110.9, 110.9, 119.4]]}, "largest_move_in_the_slab_but_for_H_ang": {"W": 0.08}, "shortest_distance_to_its_periodic_images_ang": 5.73}, "parts_of_the_energy_eV": {"straining_the_slab": 0.2, "straining_the_adsorbate": 0.55, "between_its_periodic_images_without_the_slab": -0.01, "joining_the_two_in_those_shapes": -3.09}, "rVV10's_term_within_the_whole_eV": -0.58, "bader_charges_e": {"net_on_the_adsorbate's_atoms": -0.28, "at_its_closest_bonds_before_and_after": {"adsorbate Al (which had bonds to 2 C and 1 Cl)": [2.36, 2.05], "adsorbate Cl (which had bonds to 1 Al)": [-0.85, -0.81], "adsorbate C (which had bonds to 1 Al and 3 H)": [-0.77, -0.81], "surface W (which had 3 C among its neighbours)": [0.72, 0.72]}}, "dipole_of_the_free_adsorbate_debye": 2.09, "work_function_clean_and_covered_eV": [5.17, 4.51], "d_band_centre_of_the_clean_site_from_the_fermi_level_eV": {"W": 0.42}, "other_relaxed_structures": [{"binding": "Its Al is bonded to 3 W of the surface; its Cl is bonded to 1 W of the surface; 2 of its C are each bonded to 1 W of the surface.", "closest_bonds": ["adsorbate Al (which had bonds to 2 C and 1 Cl) to surface W (which had 3 C among its neighbours), 2.71 Å", "adsorbate Al (which had bonds to 2 C and 1 Cl) to surface W (which had 3 C among its neighbours), 2.71 Å"], "energy_from_the_same_zero_eV": -2.27}], "structure": {"about": "In Å, from the slab's nearest atom, with z along the outward normal.", "cell_ang": [[10.071, 0.0, 0.0], [-5.035, 8.721, 0.0], [0.0, 0.0, 29.0]], "adsorbate": ["Al -0.94 1.37 2.14", "C 0.12 -0.22 2.67", "H 0.60 -0.95 1.98", "H -0.56 -0.83 3.26", "H 0.94 0.15 3.28", "C -2.84 1.49 2.67", "H -3.04 0.60 3.26", "H -3.72 1.55 1.99", "H -2.93 2.39 3.28", "Cl 0.14 3.24 2.64"], "nearest_atoms_of_the_slab": ["W 0.00 0.00 0.00", "W -2.59 1.50 0.00", "W 0.00 3.00 0.00", "W 2.51 -1.41 -0.08", "W -5.07 2.96 -0.08", "W -0.04 -2.88 -0.08", "W -5.07 0.03 -0.08", "C -0.87 1.49 -1.36", "C 1.65 0.04 -1.42", "C -3.38 2.95 -1.42", "W -2.56 4.42 -0.08", "W 2.51 1.50 -0.08", "C -0.86 -1.41 -1.42", "C -3.38 0.05 -1.42", "W 2.50 4.40 -0.08", "W -0.03 5.87 -0.08", "W -2.55 -1.43 -0.07"]}}, "as_the_other_functionals_relaxed_it": {"rev-vdW-DF2": {"lattice_longer_by_percent": 0.3, "bond_from_its_Al_to_W_ang": 2.72}, "vdW-DF2": {"lattice_longer_by_percent": 2.4, "binding": "Its Cl is bonded to 1 W of the surface; its Al is bonded to 3 W of the surface.", "bond_from_its_Cl_to_W_ang": 2.67}}, "orbital_levels_from_the_vacuum_eV": {"about": "An empty level within 1.2 eV of the vacuum is left out.", "r²SCAN+rVV10": {"free_adsorbate": {"highest_filled": -6.88}}}, "runs_below": "They are those on the slab with its adsorbate, and any that ran out of memory. The references' had like inputs, and are left out with their warnings. The first steps were stopped after six on purpose, which the DFT code can call a failure.", "run_times": ["relaxations with a learned potential, and not DFT (94 atoms): 31 s on one shared H100.", "search for poses with the learned potential PET-MAD-S 1.6.0 and D3 (94 atoms): 644 s on 16 vCPUs (AMD EPYC).", "r²SCAN+rVV10 first steps from several poses in the DFT code, 4 runs (94 atoms): 321 to 677 s each on 8 vCPUs (AMD EPYC).", "r²SCAN+rVV10 relaxation, 2 runs (94 atoms): 117 to 675 s each on 8 vCPUs (AMD EPYC, Intel Xeon).", "r²SCAN+rVV10 single point, 3 runs (94 atoms): 220 to 395 s each on 8 vCPUs (AMD EPYC).", "rev-vdW-DF2 relaxation, 2 runs (94 atoms): 96 to 331 s each on 8 vCPUs (AMD EPYC).", "rev-vdW-DF2 single point, 2 runs (94 atoms): 82 to 85 s each on 8 vCPUs (AMD EPYC).", "vdW-DF2 relaxation, 2 runs (94 atoms): 268 to 909 s each on 8 vCPUs (AMD EPYC, Intel Xeon).", "vdW-DF2 single point, 2 runs (94 atoms): 99 to 335 s each on 8 vCPUs (AMD EPYC, Intel Xeon).", "run in the DFT code that needed more memory: 62 s on 8 vCPUs (AMD EPYC)."]}